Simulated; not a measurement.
{"formula": "KTlCu2Cl6", "space_group": "R-3", "property": "band gap", "method": {"name": "HSE06, without phonons or spin–orbit coupling, but for the values that name the coupling", "program": "dft", "known_error": "In our tests on 80 compounds of Cu or Ag, HSE06 missed the measured gap by 0.35 eV on average, and was usually too narrow."}, "notes": ["The change that spin–orbit coupling makes to the gap is from HSE06 made self-consistent with it.", "In our tests on five halides of Tl or Pb, HSE06's gap with the coupling was 0.4 to 1.0 eV narrower than the measured one.", "Coordinates of k are in the reciprocal axes of the conventional cell.", "The remaining notes are on the crystal's structure and ground state.", "r²SCAN binds monovalent Cu in halides too weakly against divalent Cu and the metal, by 0.3 to 0.5 eV for each Cu atom in our tests against measurement. So it makes the real CuCl, CuBr and CuI unstable, and halides with less Cu too stable."], "values": {"band_gap_eV": 1.25, "gap_type": "indirect", "valence_top_at": "zone-boundary point k = (0, 0, 1.5)", "conduction_bottom_at": "Γ", "least_direct_gap_eV": 1.28, "least_direct_gap_at": "Γ", "band_gap_with_spin_orbit_eV": 1.19, "gap_type_with_spin_orbit": "indirect, but nearly direct", "least_direct_gap_with_spin_orbit_eV": 1.22}, "structure": {"cell": {"a": 6.877, "c": 19.529}, "sites": [["K", "3a", 0, 0, 0], ["Tl", "3b", 0, 0, 0.5], ["Cu", "6c", 0, 0, 0.2373], ["Cl", "18f", 0.0011, 0.3625, 0.91]], "relaxed_in": "r²SCAN+rVV10", "starting_structure": "a calculated one from the Alexandria database"}, "ground_state": {"method": "r²SCAN+rVV10", "program": "dft", "energy_above_hull_meV_per_atom": 118, "band_gap_eV": 0.32, "band_gap_with_spin_orbit_eV": 0.26, "magnetic_order": "none"}, "notes_on_the_results": {"notes": ["The coupling changes the ground state's gap by at most a third, and on average narrows its direct gaps by under a third of the least one, so the bands are taken not to be inverted by it."]}, "run_times": {"this_property": ["HSE06 single point (10 atoms, 4×4×4 k-mesh): 23 s on 16 vCPUs (Intel Xeon).", "HSE06 single point with band energies (10 atoms, 50 k-points, bands at 2 k-points): 20 s on 16 vCPUs (Intel Xeon).", "HSE06+SOC single point (10 atoms, 50 k-points): 2.6 min on 16 vCPUs (Intel Xeon).", "Together these used 54 vCPU-minutes."]}}